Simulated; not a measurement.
{"formula": "BaMgRhGa2", "space_group": "P4/mmm", "property": "optical response and colour of a metal", "method": {"name": "r²SCAN", "program": "dft", "known_error": "In our tests on 21 metals, its reflectance near 633 nm missed the measured one by 4 percentage points in the median, but by 19 to 28 in copper, TiN and AuAl₂, and in an earlier test by 38 in VN."}, "notes": ["The spectrum is that of independent particles, without local fields or spin–orbit coupling. The free electrons' damping isn't calculated, but taken as 0.1 eV. The transitions between bands are smeared by 0.1 eV, and their lifetimes, which would smooth peaks and dips, are left out.", "A reflectance is a flat surface's at normal incidence, and the colour is that of its mirror reflection in daylight. They and ε are means over polarisations. The film is free-standing and has that mean ε, and the sunlight is AM1.5G. The sphere is far smaller than the wavelength, and a value for a range is a mean over photon energy.", "These are the figures of the magnetic order that is given, and can change much with that order. The plasma energy and colour can be far off if the moments are false.", "The lowest plasmon is taken as the first energy at which ε₁ rises through zero with an ε₂ under 2, or under 5 if that zero is sharp. The strongest peak of energy loss can lie far higher. Over 8 eV ε₁ often grazes zero, so the plasmon can be many eV wide, and another zero could have counted. Its energy hasn't been tested against measurement."], "caution": "The crystal's structure or ground state is in some doubt; see the notes after the results.", "structure": {"cell": {"a": 4.853, "c": 4.994}, "sites": [["Ba", "1a", 0, 0, 0], ["Mg", "1c", 0.5, 0.5, 0], ["Rh", "1d", 0.5, 0.5, 0.5], ["Ga", "2e", 0, 0.5, 0.5]], "relaxed_in": "r²SCAN", "starting_structure": "a calculated one from the Alexandria database"}, "values": {"unscreened_plasma_energy_of_free_electrons_eV": 2.88, "least_unscreened_plasma_energy_over_polarisations_eV": 2.66, "polarisation_of_plasmon_and_onset": "across c", "lowest_plasmon_eV": 11.99, "interband_onset_eV": null, "reflectance_percent": {"450 nm": 51, "550 nm": 45, "633 nm": 45, "650 nm": 44}, "permittivity_at_633_nm": {"ε1": 9.4, "ε2": 16}, "interband_ε2": {"0.5 eV": 6.8, "0.75 eV": 6.9, "1 eV": 9.0, "1.25 eV": 13, "1.5 eV": 15, "2 eV": 15, "3 eV": 18, "5 eV": 5.4}, "colour_CIELAB": {"L*": 73, "a*": 1, "b*": -6, "C*": 6}, "sunlight_absorbed_by_an_opaque_piece_percent": 55, "daylight_through_a_10_nm_film_percent": 27, "width_of_hyperbolic_range_eV": 0.0, "absorption_of_a_small_sphere_in_water_um2_per_um3": {"400 to 700 nm": 12, "700 to 1350 nm": 4.6}, "mean_interband_ε2_from_800_to_2500_nm": 10}, "ground_state": {"method": "r²SCAN", "program": "dft", "energy_above_hull_meV_per_atom": 45, "magnetic_order": "ferromagnetic"}, "notes_on_the_results": {"notes": ["The free electrons' plasma energy is 2.88 eV (3.0 across c and 2.7 along c). The plasmon is given for light polarised across c, where the crystal conducts best. That polarisation's ε₁ first rises through zero at 0.66 eV, but with an ε₂ of 9.0 that is too damped to count as a plasmon. The lowest zero that is sharp, or has little loss, is the plasmon at 11.99 eV.", "Up to 8 eV, the mean ε₂ of the transitions between bands has a local peak of 20 at 2.8 eV. For light polarised across c, the ε₂ of the transitions between bands is already over 1 at 0.3 eV, the lowest energy that is looked at, so no onset is given. A clear window, in which it stays under 1 just above the plasmon, is looked for only where the plasmon lies under 5 eV.", "Between 0.5 and 5 eV, a small sphere of it in water absorbs with its most prominent peak at 0.64 eV, where its cross-section for each volume is 6.8 μm² per μm³ and ε is −1.6 + 9.3i for the polarisation that absorbs most. By 5 eV that cross-section has risen further, to 85. The sphere's plasmon needs ε₁ near −3.5 and a small ε₂.", "From 4.89 eV to 6.38 eV, ε₁ is negative for one polarisation and positive for another, and that is the widest of several such stretches. But to count as hyperbolic it has to be larger in size than ε₂ in both, and no such range is 0.05 eV wide. Within that stretch it comes nearest at 5.88 eV, where ε is −1.9 + 3.9i across c and 1.2 + 4.8i along c.", "The remaining notes are on the crystal's structure and ground state.", "DFT often gives a metal weak moments that the real one lacks, so this one's may not be real."]}, "run_times": {"this_property": ["r²SCAN single point with independent-particle optics (5 atoms, 686 k-points, 77 bands, k·p interpolation between the k-points, spin-polarised): 91 s on 4 vCPUs (AMD EPYC)."]}}